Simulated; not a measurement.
{"formula": "BaZr4Se8", "space_group": "R-3m", "property": "optical response and colour of a metal", "method": {"name": "r²SCAN+rVV10", "program": "dft", "known_error": "In our tests on 21 metals, its reflectance near 633 nm missed the measured one by 4 percentage points in the median, but by 19 to 28 in copper, TiN and AuAl₂, and in an earlier test by 38 in VN."}, "notes": ["The spectrum is that of independent particles, without local fields or spin–orbit coupling. The free electrons' damping isn't calculated, but taken as 0.1 eV. The transitions between bands are smeared by 0.1 eV, and their lifetimes, which would smooth peaks and dips, are left out.", "A reflectance is a flat surface's at normal incidence, and the colour is that of its mirror reflection in daylight. They and ε are means over polarisations. The film is free-standing and has that mean ε, and the sunlight is AM1.5G. The sphere is far smaller than the wavelength, and a value for a range is a mean over photon energy.", "The lowest plasmon is taken as the first energy at which ε₁ rises through zero with an ε₂ under 2, or under 5 if that zero is sharp. The strongest peak of energy loss can lie far higher."], "structure": {"cell": {"a": 7.554, "c": 23.399}, "sites": [["Ba", "3a", 0, 0, 0], ["Zr", "3b", 0, 0, 0.5], ["Zr", "9d", 0.5, 0, 0.5], ["Se", "6c", 0, 0, 0.2346], ["Se", "18h", 0.1641, 0.8359, 0.5688]], "relaxed_in": "r²SCAN+rVV10", "starting_structure": "a calculated one from the Alexandria database"}, "values": {"unscreened_plasma_energy_of_free_electrons_eV": 2.68, "least_unscreened_plasma_energy_over_polarisations_eV": 0.68, "polarisation_of_plasmon_and_onset": "across c", "lowest_plasmon_eV": 1.18, "interband_onset_eV": null, "width_of_clear_window_above_plasmon_eV": 0.48, "reflectance_percent": {"450 nm": 22, "550 nm": 37, "633 nm": 30, "650 nm": 29}, "permittivity_at_633_nm": {"ε1": 8.9, "ε2": 5.0}, "interband_ε2": {"0.5 eV": 2.4, "0.75 eV": 0.45, "1 eV": 0.11, "1.25 eV": 0.04, "1.5 eV": 0.11, "2 eV": 5.3, "3 eV": 3.4, "5 eV": 8.7}, "colour_CIELAB": {"L*": 65, "a*": -12, "b*": 16, "C*": 20}, "sunlight_absorbed_by_an_opaque_piece_percent": 68, "daylight_through_a_10_nm_film_percent": 50, "width_of_hyperbolic_range_eV": 0.81, "absorption_of_a_small_sphere_in_water_um2_per_um3": {"400 to 700 nm": 14, "700 to 1350 nm": 9.0}, "mean_interband_ε2_from_800_to_2500_nm": 0.38}, "ground_state": {"method": "r²SCAN+rVV10", "program": "dft", "energy_above_hull_meV_per_atom": 20, "magnetic_order": "none"}, "notes_on_the_results": {"notes": ["The free electrons' plasma energy is 2.68 eV (3.2 across c and 0.7 along c). The plasmon is given for light polarised across c, where the crystal conducts best. With the transitions between bands, the lowest plasmon lies at 1.18 eV, where that polarisation's ε₁ rises through zero and ε₂, with the free electrons' part, is 0.68. By axis, the lowest plasmons are: 1.18 eV across c and none under 8 eV (a zero at 0.25 eV is too damped) along c.", "Up to 8 eV, the mean ε₂ of the transitions between bands has local peaks of 9.0 at 2.2 eV and 9.5 at 5.8 eV. For light polarised across c, the ε₂ of the transitions between bands is already over 1 at 0.3 eV, the lowest energy that is looked at, so no onset is given. But it falls under 1 higher up. Counting only energies below 5 eV, it stays there longest from 0.67 eV, and that stretch ends at 1.66 eV. It stays under 1 from the plasmon up to 1.66 eV, which is a clear window of 0.48 eV.", "At 633 nm, by axis, ε is 9.3 + 7.5i across c and 8.0 + 0.17i along c. Depending on the polarisation, it reflects 33% across c and 23% along c, a contrast of 10 points.", "Between 0.5 and 5 eV, a small sphere of it in water absorbs with its most prominent peak at 1.02 eV, where its cross-section for each volume is 67 μm² per μm³ and ε is −3.5 + 1.1i for the polarisation that absorbs most. The sphere's plasmon needs ε₁ near −3.5 and a small ε₂.", "From 0.32 eV to 1.13 eV the crystal is hyperbolic: ε₁ is negative for one polarisation and positive for another, and in both larger in size than ε₂. The loss matters least at 0.75 eV, where ε is −14 + 3.1i across c and 5.8 + 0.26i along c. Its lower end is set by the positive ε₁, and just beyond it ε is 1.9 + 2.2i along c. Its upper end is set by the negative ε₁, and just beyond it ε is −0.73 + 0.75i across c."]}, "run_times": {"this_property": ["r²SCAN+rVV10 single point with independent-particle optics (13 atoms, 196 k-points, 224 bands, k·p interpolation between the k-points): 53 s on 16 vCPUs (AMD EPYC)."]}}